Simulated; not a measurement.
{"formula": "BaSr2Po3", "space_group": "P-3m1", "property": "refractive index and optical absorption", "method": {"name": "r²SCAN with spin–orbit coupling, by independent particles, with the shift that would give HSE06's gap without the coupling, and without excitons, local fields or phonons", "program": "dft", "known_error": "In our tests it missed 15 measured gaps of compounds of Tl, Pb or Bi by 0.4 eV on average, mostly too low, and eight refractive indices were 4% too high."}, "notes": ["Each transition is smeared by 0.1 eV, which limits how well an onset is placed.", "The remaining notes are on the crystal's structure and ground state.", "Nearly all the compounds of Po from which the hull is built are copies of like elements' compounds, so a missing competing phase is likelier than usual.", "Without spin–orbit coupling, the gap in r²SCAN+rVV10 of a compound of Pb, Bi or Po can be far wider than the real one, as it is in PbTe and Bi₂Te₃.", "With spin–orbit coupling a gap in r²SCAN+rVV10 is usually too narrow, so it needn't be nearer the real one than the gap without."], "values": {"refractive_index_at_long_wavelengths": 2.59, "electronic_permittivity": 6.72, "refractive_index_at_589_nm": 3.18, "refractive_index_at_589_nm_by_polarisation": {"across c": 3.17, "along c": 3.2}, "birefringence_at_long_wavelengths": 0.006, "birefringence_at_589_nm": 0.026, "abbe_number": null, "onset_of_direct_absorption_at_1_per_μm_eV": 1.82, "onset_above_band_gap_eV": 0.46, "onset_of_direct_absorption_at_10_per_μm_eV": 2.19, "direct_absorption_at_589_nm_per_μm": 8.4, "efficiency_of_an_ideal_solar_cell_0.5_μm_thick_by_direct_absorption_percent": 19.1}, "structure": {"cell": {"a": 4.895, "c": 11.999}, "sites": [["Ba", "1a", 0, 0, 0], ["Sr", "2d", "1/3", "2/3", 0.3386], ["Po", "1b", 0, 0, 0.5], ["Po", "2d", "1/3", "2/3", 0.8222]], "relaxed_in": "r²SCAN+rVV10", "starting_structure": "a guess, made by putting other elements into another crystal's structure, with its cell estimated from like compounds, by learned potentials and a fit to DFT's volumes"}, "ground_state": {"method": "r²SCAN+rVV10", "program": "dft", "energy_above_hull_meV_per_atom": 5, "magnetic_order": "none"}, "notes_on_the_results": {"notes": ["Every transition is moved up by 0.02 eV, which without the coupling would make the least direct gap 2.45 eV, as in HSE06. The coupling narrows r²SCAN's least direct gap by 0.72 eV, to 1.71 eV, which the shift makes 1.73 eV. It narrows r²SCAN's band gap by 0.74 eV, and the same change turns the 2.10 eV in HSE06 into 1.36 eV.", "The polarisations' onsets lie close together: their spread, from where one reaches 1 per μm to where all do, is 0.01 eV.", "Up to 9 eV, the mean ε₂, smoothed by 0.1 eV, has peaks of 8.3 at 4.5 eV and 8.3 at 5.3 eV.", "Light of 589 nm lies above the direct gap, so the index there is the real part of a complex one, which we haven't tested and which can change fast with the wavelength. The mean index doesn't rise from 656 nm to 486, where it is 3.15 and 3.11, so it has no Abbe number.", "Sunlight (AM1.5G) offers 34.2 mA/cm² above the band gap of 1.36 eV, of which a film 500 nm thick on a mirror, with no reflection at its front, absorbs 19.7 by direct transitions. With only the radiative loss of a perfect absorber with that gap, a film's efficiency would be 19.1%. With so indirect a gap a real film also absorbs with a phonon's help, as silicon does, and could be far more efficient.", "Without the coupling, by the same functional and shift, absorption would reach 1 per μm at 2.47 eV, which is 0.37 eV above its band gap of 2.10 eV; the index at 589 nm would be 2.87; a film's efficiency would be 10.8%."]}, "run_times": {"this_property": ["r²SCAN single point, 2 runs (6 atoms): 8 s (50 k-points) and 15 s (243 k-points) on 4 vCPUs (Intel Xeon).", "r²SCAN single point with band energies, 2 runs (6 atoms, 50 k-points): 13 s (bands at 20 k-points) and 20 s (bands at 52 k-points) on 4 vCPUs (Intel Xeon).", "HSE06 single point with band energies (6 atoms, 50 k-points, bands at 3 k-points): 41 s on 16 vCPUs (Intel Xeon).", "r²SCAN+SOC single point with band energies (6 atoms, 50 k-points, with a search for the band edges over many further k-points): 2.6 min on 16 vCPUs (Intel Xeon).", "r²SCAN+SOC single point with independent-particle optics (6 atoms, 72 k-points, 4,608-point k-mesh for the optics, 114 empty bands): 28 min on 16 vCPUs (Intel Xeon).", "r²SCAN single point with independent-particle optics (6 atoms, 72 k-points, 4,608-point k-mesh for the optics, 57 empty bands): 2.4 min on 16 vCPUs (Intel Xeon).", "r²SCAN single point with independent-particle optics (6 atoms, 72 k-points, 57 empty bands, k·p interpolation between the k-points): 8.2 min on 4 vCPUs (Intel Xeon).", "Together these used 9.6 vCPU-hours."]}}